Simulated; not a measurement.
{"formula": "GaRhF6", "space_group": "R-3", "property": "orbital make-up of the electronic states", "method": {"name": "r²SCAN, with Löwdin's projections of the states", "program": "our DFT code", "known_error": "In our tests on 61 crystals, our DFT code and VASP agreed within 0.05 eV on a centre and 1 point on a share nine times in ten, but another choice of orbitals often changes a share by 10 to 60% of itself, and typically moves a centre by 0.1 eV, or by 0.3 for an early metal's d and 0.7 for a metal's p."}, "notes": ["Our DFT code projects the states on free atoms' orbitals, made orthogonal by Löwdin's method, and our own script averages over energy, so counts and shares are approximate.", "A shell's centre is the mean energy of the middle 80% of its filled states, over all its element's atoms, and its marks are the means around their 10% and 90% points. Its count includes its share of the bonds, so a formally empty shell has one too.", "What a shell has below the lowest energy that is counted, as in the 2s bands of N, O and F, is left out, so its count can be short.", "Energies are from the valence-band top, and states are counted down to −12 eV, or −17 for Ga 4s. A shell may have gaps between its marks, so its centre is a mean and needn't be a level. Weight in a distant band can pull a mark far out, and the centre too.", "The shares of the highest filled and the lowest empty state are means over any states that are degenerate with them. Those within 0.3 eV can differ, since a flatter band nearby can outweigh that state.", "The rest of the states lies in shells that aren't named, such as most elements' outer s, or in no orbital, as between the atoms. Most metals' empty p shells aren't projected on, so their neighbours' counts and shares take in part of that weight.", "The remaining notes are on the crystal's structure and ground state.", "In our tests on compounds of Rh, Ir, Pd, Pt or Au with oxygen or a halogen, the gap in r²SCAN was typically 30 to 50% narrower than HSE06's, which may itself be too wide."], "structure": {"cell": {"a": 4.899, "c": 13.388}, "sites": [["Ga", "3a", 0, 0, 0], ["Rh", "3b", 0, 0, 0.5], ["F", "18f", 0.009, 0.3591, 0.7478]], "relaxed_in": "r²SCAN", "starting_structure": "a calculated one, made by putting other elements into a structure from the Materials Project or the Crystallography Open Database and relaxing it with the learned potential PET-OMat"}, "values": {"filled_shells": {"Ga 4s": {"electrons_per_atom": 0.4, "centre_eV": -7.9, "lower_mark_eV": -8.2, "upper_mark_eV": -4.8}, "Ga 4p": {"electrons_per_atom": 0.5, "centre_eV": -5.84, "lower_mark_eV": -6.8, "upper_mark_eV": -3.1}, "Rh 4d": {"electrons_per_atom": 7.0, "centre_eV": -1.7, "lower_mark_eV": -6.1, "upper_mark_eV": -0.1}, "F 2p": {"electrons_per_atom": 5.5, "centre_eV": -4.28, "lower_mark_eV": -6.6, "upper_mark_eV": -2.8}}, "shares_within_0.3_eV_of_the_valence_band_top_percent": {"Rh 4d": 75, "F 2p": 24, "the rest": 1}, "shares_within_0.3_eV_of_the_conduction_band_bottom_percent": {"Rh 4d": 66, "F 2p": 23, "Ga 4s": 4, "Ga 4p": 1, "the rest": 7}, "shares_of_the_highest_filled_state_percent": {"Rh 4d": 69, "F 2p": 30, "the rest": 1}, "shares_of_the_lowest_empty_state_percent": {"Rh 4d": 65, "F 2p": 22, "Ga 4s": 6, "the rest": 7}}, "ground_state": {"method": "r²SCAN", "program": "our DFT code", "energy_above_hull_meV_per_atom": 25, "magnetic_order": "none"}, "run_times": {"this_property": ["Our DFT code, r²SCAN single point with density of states (8 atoms, 6×6×6 k-mesh, 14×14×14 k-mesh for the density of states): 11 s on 16 vCPUs (AMD EPYC)."]}}